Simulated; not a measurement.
{"formula": "SrCuSn2", "space_group": "Cmcm", "property": "dilute substitutional solute", "of": {"solute": "Bi"}, "method": {"name": "r²SCAN supercell, relaxed in a fixed cell and corrected for its strain", "program": "dft", "known_error": "In pure non-magnetic metals, plain r²SCAN missed 22 measured heats of solution by 0.13 eV on average and up to 0.5, 32 changes of volume by 0.6 Å³ and up to 3.8, with transition metals' the worst, and 18 bindings with a vacancy by 0.07 eV and up to 0.2, and all three heats at saturation were 0.3 to 0.7 eV too high; no compound was checked."}, "notes": ["One atom of Bi took the place of one of Sn or Sr or Cu in a supercell of 48 atoms that repeats every 10.3 Å, and the atoms were relaxed in the fixed cell. Each of four unlike sites was calculated.", "An element's sites are numbered in the order in which the structure lists them.", "The values leave out spin–orbit coupling."], "values": {"replaces": "Sn", "site": ["Sn", "4c", 0, 0.4566, 0.25], "heat_of_solution_from_its_element_eV": -0.11, "chemical_potential_of_the_replaced_atom_for_that_heat_from_its_element_eV": -0.27, "heat_of_solution_at_saturation_eV": 0.36, "change_of_volume_Å3_per_solute_atom": 6.6}, "structure": {"cell": {"a": 4.616, "b": 19.429, "c": 4.543}, "sites": [["Sr", "4c", 0, 0.1084, 0.25], ["Cu", "4c", 0, 0.3244, 0.25], ["Sn", "4c", 0, 0.4566, 0.25], ["Sn", "4c", 0, 0.7496, 0.25]], "relaxed_in": "r²SCAN", "starting_structure": "a measured one from the Crystallography Open Database"}, "ground_state": {"method": "r²SCAN", "program": "dft", "energy_above_hull_meV_per_atom": 0, "magnetic_order": "none"}, "notes_on_the_results": {"notes": ["Its heat of solution on Sn1 is −0.11 eV, counted from rhombohedral Bi (space group R-3m), so dissolving it gives off heat. That is for the growth of the host that favours the solute most, with a chemical potential, counted from the element at 0 K, of −0.27 eV for Sn, in equilibrium with solid SrCu₂Sn₂ from the Materials Project and solid SrSn from the Materials Project. The heat would be −0.08 eV on Sn2, 1.04 eV on Sr and 1.49 eV on Cu, in the growth that favours each. So those differences needn't be site preferences. The Bi prefers the site of Sn1 to that of Cu by 1.65 eV where the host is grown poorest in Sn, the site of Sn1 to that of Sr by 0.88 eV where it is poorest in Sr, and the site of Sn1 to that of Sr by 0.91 eV where it is poorest in Cu. At saturation the heat on Sn1 is 0.36 eV, with chemical potentials, counted from the elements at 0 K, of −0.19 eV for Bi and 0.00 eV for Sn, in equilibrium with elemental Sn, solid SrBi (structure by analogy) and solid SrCu₉Sn₄ from the Materials Project. That heat depends on how stable solid SrBi really is, for which only a predicted structure was used. The higher the heat at saturation, the less dissolves.", "With the Bi on Sn1, relaxing moves the nearest atoms: 1 Cu by 0.14 Å outwards; 2 Sn by 0.10 Å outwards. The Bi ends 0.02 Å off the site, and as nearest neighbours has 1 Cu at 2.68 Å and 2 Sn at 2.94 Å. By the cell's stress and the host's bulk modulus, each atom of Bi would swell the crystal by 6.6 Å³, or 26% of a mean atom's volume. This state has no moments, and no run started with one on the solute.", "On Sn2 the Bi would change the volume by +7.3 Å³, and has 4 Cu at 2.78 to 2.83 Å and 4 Sn at 3.28 Å. On Sr it would change the volume by +3.8 Å³, ends 1.06 Å off the site, and has 6 Sn at 3.13 to 3.42 Å. On Cu it would change the volume by +35.3 Å³, and has 5 Sn at 2.88 to 3.10 Å and 1 Sr at 3.43 Å.", "No site between the atoms was calculated. Each cell was relaxed again after the Bi had been pushed 0.3 Å off its place, so that no symmetry could hold it. That gained no more than 0.02 eV. A lower form may still have been missed. Zero-point motion and the entropy of vibrations are left out."]}, "run_times": {"this_property": ["Choice of a supercell: 2 s on 16 vCPUs (Intel Xeon).", "r²SCAN single point, 11 runs: from 45 s (8 atoms, 864 k-points) to 6.8 min (48 atoms, 144 k-points) on 16 vCPUs, summing to 31 min.", "r²SCAN relaxation in a fixed cell, 12 runs (48 atoms, 12 k-points): from 40 s (4 steps) to 76 s (9 steps) on 16 vCPUs (AMD EPYC), summing to 11 min.", "Together these used 11 vCPU-hours.", "Its runs, timed or not, include those on the perfect crystal, but not any shared ones behind its elements' energies and its competing phases."]}}